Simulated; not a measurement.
{"formula": "InNbO4", "space_group": "P2/c", "property": "point defect", "of": {"defect": "Mg on In's site"}, "method": {"name": "DD-RSH-CAM supercell at one k-point, with the atoms relaxed from where r²SCAN left them after a search in PBEsol, and corrected for its size, with r²SCAN's changes of energy in a larger supercell of 240 atoms", "program": "VASP 6.6.1, with our DFT code for the band gap and the permittivities, and pydefect 0.10.1 for the correction", "known_error": "Four deep acceptors' levels were 0.4 to 1.2 eV deeper than measured; those tests had no larger supercell and no relaxation in the hybrid."}, "notes": ["Charges from +1 to −1 were calculated, in a supercell of 96 atoms whose images lie 11.3 Å apart. There, at one mean-value k-point, away from Γ, VASP relaxed 20 defect structures with PBEsol, and then, with r²SCAN, the best at each charge that the defect held. A relaxation stops, often at its first step in the second functional, once it is predicted to gain under 4 meV more in the first or 8 meV in the second, and that gain is counted. One that runs out of steps may have up to 50 meV left. The size correction (after Kumagai and Oba) uses a static permittivity of 16 to 26 by axis.", "This Mg has no valence electron left to give once the defect's charge is −1, so at +1 the further holes are on the host's atoms. Only the nearest neighbours are listed, so longer bonds may be left out.", "The remaining notes are on the crystal's structure and ground state.", "In a wide-gap oxide of Ti, V, Nb, Ta, Mo or W, the gap in r²SCAN is typically 0 to 15% below the measured edge of absorption, by our tests."], "values": {"host_band_gap_eV": 5.95, "stable_charges": [1, 0, -1], "transition_levels": [{"charges": "+1/0", "above_valence_band_eV": 1.61, "below_conduction_band_eV": 4.34}, {"charges": "0/-1", "above_valence_band_eV": 1.91, "below_conduction_band_eV": 4.04}], "capture_of_a_carrier": {"charge_before": 0, "captures": "electron", "zero_phonon_line_eV": 4.04, "relaxation_energy_eV": 1.69, "mean_phonon_energy_meV": 54, "huang_rhys_factor": 31.2, "classical_barrier_to_nonradiative_capture_eV": 0.82, "emission_peak_if_radiative_eV": 2.35, "emission_width_at_300_K_eV": 0.81}}, "structure": {"cell": {"a": 4.858, "b": 5.798, "c": 5.153, "beta": 91.02}, "sites": [["In", "2e", 0, 0.1811, 0.25], ["Nb", "2f", 0.5, 0.6782, 0.25], ["O", "4g", 0.2403, 0.1188, 0.5985], ["O", "4g", 0.2851, 0.3974, 0.0615]], "relaxed_in": "r²SCAN", "starting_structure": "a measured one from the Crystallography Open Database"}, "ground_state": {"method": "r²SCAN", "program": "our DFT code", "energy_above_hull_meV_per_atom": 0, "magnetic_order": "none"}, "notes_on_the_results": {"notes": ["VASP then relaxed the perfect cell and three of the defect's structures in DD-RSH-CAM, on the same lattice. The perfect cell's atoms moved by up to 0.03 Å, which gained 0.33 eV, and the defect's structures were given the same moves beforehand. The valence-band top is the perfect cell's highest level, moved by r²SCAN's step from its k-point to the true top. The gap of 5.95 eV is DD-RSH-CAM's by our DFT code on r²SCAN's structure, plus the 0.10 eV by which relaxing widened it at the cell's k-point. DD-RSH-CAM's share of exact exchange falls from 100% at short range to 21% at long range, which is the inverse of the crystal's electronic permittivity, and is half way between at 0.3 Å. Where a band edge is made of d levels whose shell isn't full, DD-RSH-CAM's gap can be far too wide: by 1 to 3 eV in the monoxides from MnO to NiO (Liu et al., 2020, J. Phys.: Condens. Matter 32, 015502). In our tests it is 0.7 eV too wide in TiO₂, whose shell is empty, and in LiCoO₂, whose cobalt has no moment, it is 6.5 eV where HSE06 gives 4.2.", "With r²SCAN, VASP also relaxed the states that are stable or nearly so in a larger supercell, of 240 atoms whose images lie 15.5 Å apart, and corrected them likewise. That changed their energies by +0.09 eV at +1, −0.01 eV at 0 and −0.02 eV at −1. DD-RSH-CAM wasn't run in that cell, and its energies at those charges are given the same changes.", "As the Fermi level rises through the gap, the defect's charge goes from +1 to 0, then −1. (+1/0) lies 1.61 eV above the valence-band top and 4.34 eV below the conduction-band bottom. (0/−1) lies 1.91 eV above the valence-band top and 4.04 eV below the conduction-band bottom.", "Counting from the valence-band top, the study from r²SCAN's energies, in HSE06's gap of 4.8 eV, has (+1/0) at 0.91 eV; (0/−1) at 0.93 eV. That puts (+1/0) 3.89 eV and (0/−1) 3.88 eV below HSE06's conduction-band bottom. That study's energy at a charge of 0 isn't plain r²SCAN's, whose self-interaction tends to spread a carrier. The trapped hole's energy is taken from its orbital, as calculated in the same structure without that carrier.", "At a charge of −1, it has 6 O at 2.10 to 2.19 Å, where In had 6 O at 2.12 to 2.25 Å. At a charge of 0, with one unpaired electron and 81% of the atoms' spin on one O, it has 6 O at 2.08 to 2.19 Å, where In had 6 O at 2.12 to 2.25 Å. At a charge of +1, it has 6 O at 2.02 to 2.23 Å, where In had 6 O at 2.12 to 2.25 Å, and 2 O atoms have moved 0.7 Å off their sites, and two O have formed a bond of 1.46 Å.", "The defect's own relaxation in DD-RSH-CAM gained 0.05 eV at +1, 0.04 eV at 0 and 0.03 eV at −1. With self-interaction taken out, the study in r²SCAN traps a hole 0.93 eV from the valence-band top, at a charge of 0. Methods can differ by half an eV or more on such a carrier, even on one structure.", "At a charge of 0 the defect can capture an electron from the conduction-band bottom, which frees 4.04 eV. The atoms then move, by 3.0 amu^½ Å in mass-weighted distance, and give 1.69 eV to phonons, so the emission peaks at 2.35 eV. Of that relaxation, 0.31 eV is the correction for the cell's size, mostly for the ions' polarisation beyond it. The motion and its forces are only those within the cell. By the forces that set off that motion, the phonons' mean energy is 54 meV, and so the Huang–Rhys factor is 31. That makes the band 0.71 eV wide at half its height in the cold, and 0.81 eV at 300 K. The two states' parabolas cross 0.82 eV up, which is the classical barrier to capture without light. Any error in DD-RSH-CAM's gap passes into these energies. Stiff modes rule the phonons' mean energy, so the Huang–Rhys factor is a lower bound. This hybrid's light wasn't checked against measurement."]}, "run_times": {"this_property": ["Our DFT code, r²SCAN DFPT permittivity and Born charges with their ground state (12 atoms, 72 k-points, further k-points of its own for the field's response): 17 s on 4 vCPUs (Intel Xeon 6975P-C).", "Our DFT code, RPA@r²SCAN dielectric matrix at one q-point with its ground state (12 atoms, 4 k-points, 1,303 empty bands, 150 eV screening cutoff): 20 s on 16 vCPUs (AMD EPYC).", "Our DFT code, DD-RSH-CAM single point (12 atoms, 36 k-points): 25 s on 16 vCPUs (AMD EPYC).", "Our DFT code, DD-RSH-CAM's screened stand-in single point with band energies (12 atoms, 36 k-points, bands at 12 k-points): 74 s on 16 vCPUs (AMD EPYC).", "Our DFT code, r²SCAN single point (12 atoms, 72 k-points): 4 s on 4 vCPUs (AMD EPYC 9R45).", "Our DFT code, HSE06 single point with band energies (12 atoms, 36 k-points, bands at 12 k-points): 70 s on 16 vCPUs (AMD EPYC).", "Our DFT code, r²SCAN single point with band energies (12 atoms, 128 k-points, bands at 4 k-points): 10 s on 4 vCPUs (AMD EPYC).", "Our DFT code, r²SCAN DFPT Γ-point phonons, permittivity and Born charges with their ground state (12 atoms, 72 k-points, further k-points of its own for the field's response): 79 s on 4 vCPUs (Intel Xeon Platinum 8375C).", "pydefect, finite-size charge corrections, 33 runs: 2 to 5 s each on 4 vCPUs, summing to 90 s.", "Its runs, timed or not, include those on the perfect crystal, and the semilocal search for the defect's structures."]}}